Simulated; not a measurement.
{"formula": "LiTlSnBr4", "space_group": "P2_1/m", "property": "Mössbauer parameters", "of": {"nucleus": "119Sn"}, "method": {"name": "r²SCAN+rVV10", "program": "dft", "known_error": "In our tests its isomer shifts missed 27 measured ones by 0.12 mm/s on average, and its splittings were typically a quarter off, and too large for tin(II)."}, "notes": ["The parameters are for atoms at rest. Velocities are for the γ ray of 23.87 keV. The splitting has the sign of eQVzz, for the excited level's tabulated quadrupole moment Q of −132 mb (Stone, IAEA, INDC(NDS)-0833, 2021).", "The isomer shift is against CaSnO₃ or SnO₂, from the density at the nucleus by a straight line that is fitted to the measured shifts of 27 sites. How well it ranks similar crystals hasn't been tested.", "Spin–orbit coupling is left out, which can move the gradients at and beside Tl and Sn. In our tests it moved some heavy elements' by next to nothing, and Bi's in Bi₂Se₃ by over half.", "The remaining notes are on the crystal's structure and ground state.", "Without spin–orbit coupling, the gap in r²SCAN+rVV10 of a halide of Tl or Pb is typically about 10% too narrow.", "With spin–orbit coupling a gap in r²SCAN+rVV10 is usually too narrow, so it needn't be nearer the real one than the gap without."], "values": {"sites": {"Sn": {"isomer_shift_mm_per_s": 4.1, "quadrupole_splitting_mm_per_s": -0.71, "Vzz_1e21_V_per_m2": 8.11, "asymmetry": 0.55, "Vzz_axis": "along b"}}}, "structure": {"cell": {"a": 6.935, "b": 7.188, "c": 8.865, "beta": 108.46}, "sites": [["Li", "2e", 0.2152, 0.25, 0.3082], ["Tl", "2e", 0.7567, 0.25, 0.9267], ["Sn", "2e", 0.7631, 0.25, 0.4165], ["Br", "2e", 0.4303, 0.25, 0.1329], ["Br", "2e", 0.4343, 0.25, 0.5833], ["Br", "4f", -0.0352, 0.5054, 0.2611]], "relaxed_in": "r²SCAN+rVV10", "starting_structure": "a calculated one from the Alexandria database"}, "ground_state": {"method": "r²SCAN+rVV10", "program": "dft", "energy_above_hull_meV_per_atom": 56, "magnetic_order": "none"}, "notes_on_the_results": {"notes": ["By Löwdin's projections, Sn's valence shell holds 1.94 s and 1.42 p electrons, of which the p orbital along the axis of Vzz holds 0.42 electrons, and the two across it 0.50 each on average. These counts move charge from anions to cations, so they compare only between sites with like neighbours, and to about 0.03 electron. In our tests an imbalance of under 0.2 electron followed the gradient poorly. In a few test crystals an s electron was worth about +3.6 mm/s of shift, and a p electron −0.4."]}, "run_times": {"this_property": ["r²SCAN+rVV10 single point with electric field gradients (14 atoms, 96 k-points): 11 s on 16 vCPUs (Intel Xeon).", "r²SCAN+rVV10 single point (14 atoms, 96 k-points): 14 s on 16 vCPUs (Intel Xeon).", "Together these used 6.7 vCPU-minutes."]}}